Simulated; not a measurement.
{"material": "amorphous Mo₅₅B₁₇Ta₁₇Co₁₁", "nominal_atomic_percent": {"B": 17.0, "Co": 11.0, "Mo": 55.0, "Ta": 17.0}, "how_its_cells_were_made": "The learned potential PET-OMat-S 1.0 cooled 6 melts of about 100 atoms (starting temperature 4400 to 4500 K) at 120 K/ps, with its pressure corrected to DFT's, to 45% of their starting temperature, and then to 300 K in a few ps. VASP, in r²SCAN at one k-point, with collinear spin from a ferromagnetic start, then relaxed each glass's atoms and volume at 0 K. So fast a quench leaves more disorder than a real glass has, and the composition may really crystallise or unmix.", "cell": "Number 1 of 6. One cell's values scatter about the glass's.", "atoms_in_the_cell": {"B": 16, "Co": 11, "Mo": 54, "Ta": 17}, "structure": {"method": "A learned potential's quench, relaxed in r²SCAN by VASP.", "cubic_cell_side_angstrom": 11.155, "positions_angstrom": {"B": [[5.32, 1.39, 7.15], [2.36, 3.32, 2.66], [11.11, 10.26, 4.82], [8.97, 0.98, 7.17], [2.26, 5.64, 0.65], [0.8, 1.58, 8.65], [10.7, 5.26, 3.16], [2.29, 11.05, 3.18], [4.75, 1.4, 8.81], [5.57, 3.54, 1.4], [1.63, 1.9, 5.43], [9.65, 6.91, 6.06], [10.34, 4.31, 10.33], [5.71, 7.02, 6.49], [2.7, 8.83, 6.48], [1.59, 6.14, 8.64]], "Co": [[10.16, 8.48, 4.47], [3.76, 3.51, 9.5], [0.48, 0.8, 3.97], [1.66, 10.72, 8.19], [2.74, 1.79, 3.85], [9.17, 3.98, 2.86], [7.47, 3.55, 9.25], [1.72, 7.03, 6.84], [0.03, 7.18, 2.43], [6.93, 4.88, 2.1], [3.16, 9.42, 9.76]], "Mo": [[5.51, 3.4, 8.08], [6.91, 1.83, 2.69], [10.14, 10.98, 8.94], [3.25, 10.32, 1.19], [4.56, 10.89, 3.71], [0.48, 6.2, 10.56], [2.02, 8.6, 4.04], [0.07, 0.79, 6.6], [3.98, 7.64, 7.91], [9.25, 1.9, 5.03], [4.17, 10.65, 7.72], [4.98, 8.25, 10.84], [9.77, 4.46, 5.48], [2.66, 3.98, 5.16], [3.38, 6.09, 9.96], [4.53, 3.98, 3.31], [8.06, 1.0, 10.73], [0.64, 3.42, 6.79], [3.04, 4.91, 7.55], [10.94, 1.99, 10.71], [6.34, 6.89, 8.86], [0.38, 9.85, 2.39], [4.92, 1.99, 5.1], [4.43, 5.95, 1.51], [5.71, 2.17, 10.77], [7.66, 8.07, 5.94], [3.27, 3.65, 0.64], [10.48, 8.44, 11.02], [1.06, 10.54, 10.67], [1.28, 3.79, 9.39], [8.67, 5.72, 9.63], [0.36, 9.05, 6.64], [7.11, 9.15, 3.73], [0.46, 3.3, 3.91], [7.38, 2.67, 6.58], [6.78, 0.15, 5.68], [2.87, 1.94, 7.4], [9.78, 10.8, 0.77], [2.39, 10.88, 5.54], [9.1, 10.13, 6.28], [4.27, 1.53, 1.81], [7.11, 0.61, 8.4], [1.45, 1.4, 1.6], [1.09, 8.3, 9.03], [10.72, 5.78, 7.78], [5.18, 4.8, 6.07], [9.05, 8.65, 2.05], [5.23, 10.84, 10.32], [3.53, 6.71, 5.16], [5.98, 6.57, 4.13], [6.46, 9.23, 7.97], [0.41, 6.34, 4.98], [9.12, 10.86, 3.71], [2.84, 1.24, 10.1]], "Ta": [[9.35, 5.92, 1.08], [7.14, 3.93, 4.33], [5.92, 4.96, 10.69], [9.3, 8.03, 8.27], [6.48, 10.43, 1.5], [9.89, 1.78, 2.23], [4.87, 9.06, 5.55], [2.17, 5.74, 2.94], [0.44, 4.12, 1.22], [2.11, 7.97, 0.85], [6.9, 7.32, 1.31], [8.46, 3.43, 0.4], [9.69, 2.85, 8.41], [8.69, 6.49, 3.87], [7.78, 9.33, 10.33], [7.79, 5.49, 6.96], [4.49, 8.36, 2.66]]}}, "density": {"method": "The volume that VASP's r²SCAN gave after the learned potential's quench.", "known_error": "Against 31 measured amorphous metals it was 3% high on average, and its root-mean-square error in a change was 9%.", "g_per_cm3": 10.9}}